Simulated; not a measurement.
{"formula": "C4H14N2O6S2Zn", "space_group": "C2/c", "property": "Bader charges", "method": {"name": "r²SCAN+rVV10, with Bader's analysis of the density", "program": "our DFT code", "known_error": "In our tests on over 100 crystals, our DFT code's and VASP's mean charges of an element differed by 0.01 e in the median, and by about 0.3 e at most, in perchlorates, where our DFT code's match a calculation with all the electrons."}, "notes": ["Sites are numbered by element in the order of the structure's list, and are given only where an element's atoms differ by 0.05 e or more.", "A Bader charge is not an oxidation state: in a salt it's usually smaller, and in an alloy it also counts how the atoms share the space.", "Our own script averages the atoms' charges, and gives any maximum of the density on a bond between two like atoms of a non-metal or metalloid to those atoms.", "The remaining notes are on the crystal's structure and ground state.", "The gap in r²SCAN+rVV10 is typically 20 to 30% too narrow, by our tests."], "values": {"mean_charges_e": {"N": -1.19, "H": 0.24, "Zn": 1.38, "C": 0.17, "O": -1.37, "S": 2.6}, "charges_of_unlike_sites_e": {"H1": 0.5, "H2": 0.52, "H3": 0.51, "H4": 0.04, "H5": 0.06, "H6": 0.0, "H7": 0.04, "C1": 0.31, "C2": 0.03}, "mean_basin_volumes_Å3": {"N": 13.4, "H": 5.0, "Zn": 10.8, "C": 8.2, "O": 16.8, "S": 13.8}}, "structure": {"cell": {"a": 16.985, "b": 8.548, "c": 8.12, "beta": 106.96}, "sites": [["N", "8f", 0.1028, 0.1383, 0.129], ["H", "8f", 0.0606, 0.2154, 0.0526], ["H", "8f", 0.0908, 0.133, 0.2475], ["H", "8f", 0.0941, 0.0288, 0.0705], ["H", "8f", 0.1635, 0.3139, 0.9168], ["H", "8f", 0.198, 0.2952, 0.2368], ["H", "8f", 0.1939, 0.1173, 0.9069], ["H", "8f", 0.2295, 0.0993, 0.2281], ["Zn", "4e", 0, 0.5219, 0.25], ["C", "8f", 0.1889, 0.1907, 0.1562], ["C", "8f", 0.2058, 0.2233, 0.9864], ["O", "8f", 0.0214, 0.3374, 0.5766], ["O", "8f", 0.0994, 0.415, 0.379], ["O", "8f", 0.093, 0.1434, 0.4609], ["S", "8f", 0.1039, 0.308, 0.5347]], "relaxed_in": "r²SCAN+rVV10", "starting_structure": "a measured one from the Crystallography Open Database"}, "ground_state": {"method": "r²SCAN+rVV10", "program": "our DFT code", "energy_above_hull_meV_per_atom": 144, "magnetic_order": "none"}, "notes_on_the_results": {"notes": ["The basins leave out 5% of the cell, where the density is under 0.001 electrons per bohr³."]}, "run_times": {"this_property": ["Our DFT code, r²SCAN+rVV10 single point with Bader charges (58 atoms, 75 k-points): 35 s on 16 vCPUs (AMD EPYC)."]}}